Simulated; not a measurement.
{"formula": "CeBePuN3", "space_group": "P2_1/m", "property": "electric field gradients and quadrupole couplings", "method": {"name": "r²SCAN", "program": "dft", "known_error": "In our tests on 74 crystals, none a known magnet or with a U, 83 quadrupole couplings lay typically 10% from the measured ones, but small ones can be far off, and in four salts with nearly degenerate d orbitals Fe's Mössbauer splittings were mostly 1.6 to 3 times too large."}, "notes": ["The gradients are for atoms at rest. Vzz is the tensor's principal value of largest size. A coupling is the size of eQVzz/h, for the isotope's tabulated quadrupole moment Q (Stone, IAEA, INDC(NDS)-0833, 2021). A site's number counts its element's sites in the structure's order.", "Spin–orbit coupling is left out, which can move the gradients at and beside Ce and Pu. In our tests it moved some heavy elements' by next to nothing, and Bi's in Bi₂Se₃ by over half.", "The gradients are those of the magnetic state, whose order, uneven filling of the orbitals or slight distortion can give a site a gradient or an asymmetry that the structure's symmetry forbids. Where it makes a site's atoms differ, the largest is given. An NQR line leaves out the hyperfine field of that order, which would split it.", "The remaining notes are on the crystal's structure and ground state.", "r²SCAN leaves the 4f electron of trivalent Ce at the Fermi level, which can make an insulator a metal. A partly filled 4f shell has several states in r²SCAN, and a calculation can end in one that is up to 0.1 eV per atom above the lowest.", "A partly filled 5f shell has several states in r²SCAN, and a calculation can end in one that is up to 0.1 eV per atom above the lowest, with another gap and another ranking of the magnetic orders. In our tests, r²SCAN's volumes for metals with moments on plutonium ran from 6% too small to 10% too large.", "The ground state's moments on plutonium are the spins alone, without the orbital moments that spin–orbit coupling brings. The real moments on plutonium, and their order, may be quite different, and in many such metals they vanish.", "DFT can miss strong correlation in the 5f bands of plutonium, so the real states at the Fermi level may be quite different.", "r²SCAN can give a metal moments that are too large, or that the real one lacks, and can choose the wrong order."], "caution": "Some of these results are doubtful; see the notes after them.", "structure": {"cell": {"a": 6.9, "b": 3.32, "c": 7.249, "beta": 99.06}, "sites": [["Ce", "2e", 0.2085, 0.25, 0.1694], ["Be", "2e", 0.595, 0.25, 0.0746], ["Pu", "2e", 0.189, 0.25, 0.6533], ["N", "2e", 0.4965, 0.25, 0.8466], ["N", "2e", 0.8472, 0.25, 0.1186], ["N", "2e", 0.8549, 0.25, 0.5975]], "relaxed_in": "r²SCAN", "starting_structure": "a calculated one from the Alexandria database"}, "values": {"sites": {"Ce": {"Vzz_1e21_V_per_m2": null}, "Be": {"Vzz_1e21_V_per_m2": -0.39, "asymmetry": 0.1, "isotope": "9Be", "quadrupole_coupling_size_MHz": 0.496, "highest_NQR_line_MHz": 0.248}, "Pu": {"Vzz_1e21_V_per_m2": null}, "N1": {"Vzz_1e21_V_per_m2": 2.08, "asymmetry": 0.85, "Vzz_axis": "along b", "isotope": "14N", "quadrupole_coupling_size_MHz": 1.03, "highest_NQR_line_MHz": 0.988}, "N2": {"Vzz_1e21_V_per_m2": 0.59, "asymmetry": 0.21, "Vzz_axis": "at 75° to its shortest bond (to Be)", "isotope": "14N", "quadrupole_coupling_size_MHz": 0.291, "highest_NQR_line_MHz": 0.233}, "N3": {"Vzz_1e21_V_per_m2": 0.47, "asymmetry": 0.83, "Vzz_axis": "at 58° to its shortest bond (to Pu)", "isotope": "14N", "quadrupole_coupling_size_MHz": 0.233, "highest_NQR_line_MHz": 0.223}}}, "ground_state": {"method": "r²SCAN", "program": "dft", "energy_above_hull_meV_per_atom": 66, "magnetic_order": "ferromagnetic", "kind_of_order_is_decided_in_this_method": false}, "notes_on_the_results": {"notes": ["In 10²¹ V/m², Vzz comes out as +6.2 (asymmetry 0.75) at Ce and −60.4 (asymmetry 0.20) at Pu. That isn't given as a value, since the f shell may be partly filled, and this calculation can't be relied on for which of its orbitals are filled.", "By Löwdin's projections, N1's p orbital along the axis of Vzz holds 1.34 electrons, and the two across it 1.42 each on average; N2's p orbital along the axis of Vzz holds 1.35 electrons, and the two across it 1.37 each on average; N3's p orbital along the axis of Vzz holds 1.33 electrons, and the two across it 1.34 each on average. These counts move charge from anions to cations, so they compare only between sites with like neighbours, and to about 0.03 electron. In our tests an imbalance of under 0.2 electron followed the gradient poorly.", "At Be, a coarser mesh of k-points may change the gradient by up to a quarter, or by 0.04 × 10²¹ V/m² where it is small.", "Where the asymmetry is near 1, Vzz's sign and axis say little.", "The remaining notes are on the crystal's structure and ground state.", "The magnetic order is undecided, since the lowest states are too close to rank with confidence."]}, "run_times": {"this_property": ["r²SCAN single point with electric field gradients, 2 runs (12 atoms, spin-polarised): 1.8 min (1,152 k-points) and 2.3 min (560 k-points) on 16 vCPUs.", "r²SCAN single point (12 atoms, 576 k-points, spin-polarised): 2.4 min on 16 vCPUs (Intel Xeon).", "Together these used 1.7 vCPU-hours."]}}